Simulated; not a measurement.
{"formula": "BaUTiO6", "space_group": "P2_1/c", "property": "effective masses", "method": {"name": "r²SCAN without spin–orbit coupling or phonons, as the bare bands' conductivity masses, averaged over each edge's carriers at 300 K", "program": "The DFT code and BoltzTraP2 26.3.1"}, "notes": ["A carrier's mass is the harmonic mean over directions.", "The distance to the next band is the least at one k-point, among the states within 0.1 eV of the edge.", "A density-of-states mass gives the effective density of states at 300 K, and can lie under the conductivity mass where a band isn't parabolic.", "Values are capped at 50 mₑ. A heavier mass is only rough, and the interpolation's noise can make it far too light.", "In reality an actinide's 5f bands are much changed by spin–orbit coupling and by correlation, which are left out, so the figures for any edge that is made of them are only a rough guide.", "Coordinates of k are in the reciprocal axes of the conventional cell.", "The remaining notes are on the crystal's structure and ground state.", "Where empty 5f levels set the gap, that in r²SCAN can be far narrower than a hybrid functional's, and we haven't tested it against measurement.", "With spin–orbit coupling a gap in r²SCAN is usually too narrow, so it needn't be nearer the real one than the gap without."], "caution": "Some of these results are doubtful; see the notes after them.", "values": {"electron_mass_mₑ": "over 50", "electron_masses_by_direction_mₑ": {"at 3° from the normal to the bc plane": "over 50", "across that direction": "over 50"}, "electron_density_of_states_mass_mₑ": 31, "effective_density_of_conduction_states_at_300_K_per_cm3": 4.2e+21, "conduction_bottom_at": "near k = (0.47, 0.08, −0.31)", "distance_to_the_next_conduction_band_eV": 0.0, "hole_mass_mₑ": 1.7, "hole_masses_by_direction_mₑ": {"along b": 1.2, "at 3° from the normal to the ab plane": 2.2, "at 3° from a": 2.3}, "hole_density_of_states_mass_mₑ": 1.7, "effective_density_of_valence_states_at_300_K_per_cm3": 5.8e+19, "valence_top_at": "Γ", "distance_to_the_next_valence_band_eV": 0.04}, "structure": {"cell": {"a": 6.489, "b": 8.605, "c": 10.25, "beta": 103.37}, "sites": [["Ba", "4e", 0.0374, 0.2335, 0.3418], ["U", "4e", 0.4764, 0.0178, 0.178], ["Ti", "4e", 0.3857, 0.6515, 0.951], ["O", "4e", 0.1214, 0.6613, 0.9475], ["O", "4e", 0.1861, 0.0418, 0.1271], ["O", "4e", 0.2332, 0.0099, 0.7635], ["O", "4e", 0.4169, 0.7151, 0.7774], ["O", "4e", 0.4266, 0.0612, 0.3875], ["O", "4e", 0.4903, 0.1509, 0.9868]], "relaxed_in": "r²SCAN", "starting_structure": "a measured one from the Crystallography Open Database"}, "ground_state": {"method": "r²SCAN", "program": "dft", "energy_above_hull_meV_per_atom": 0, "magnetic_order": "none"}, "notes_on_the_results": {"notes": ["Electrons, whose edge lies at a point near k = (0.47, 0.08, −0.31): 830 mₑ at 3° from the normal to the bc plane and 120 across that direction, with a harmonic mean of 160. Their density-of-states mass, with all bands and valleys, is 30.6 mₑ. At the edge's own wavevector, the next band lies 0.01 eV higher. Among the states within 0.1 eV of the edge, that vertical distance falls to zero.", "The remaining notes are on the crystal's structure and ground state.", "The ground state's band edges weren't searched for again with spin–orbit coupling, so its gap with that may be too wide."], "on_the_method": {"known_error": "We have no test on bands as narrow as its electrons', whose masses depend strongly on the functional, and whose real carriers often hop as small polarons."}}, "run_times": {"this_property": ["r²SCAN single point with band energies, 6 runs (36 atoms, 24 k-points): from 13 s (bands at 1 k-point) to 74 s (bands at 320 k-points) on 16 vCPUs (AMD EPYC), summing to 4.5 min.", "BoltzTraP2, band interpolation and Boltzmann transport (36 atoms, 18 bands, 355 irreducible k-points): 7 s on 4 vCPUs (AMD EPYC).", "Together these used 72 vCPU-minutes."]}}